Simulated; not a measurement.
{"formula": "Bi4O3(BO3)2", "space_group": "P2_1/c", "property": "relaxed structure and ground state", "method": {"name": "PBE+D3", "program": "dft", "in_general": "The crystal is relaxed with density functional theory in a plane-wave PAW code, using PBE+D3, with spin. That is PBE, a GGA functional, with the D3(BJ) correction for dispersion forces. DFT starts from a learned potential's guess (PET-MAD or PET-OMat) where that lies near the starting structure, and from the starting structure too where the guess goes far. A few collinear magnetic orders are tried wherever a moment survives, and the relaxation keeps the starting symmetry unless such an order lowers it. All this is at 0 K, for perfectly ordered crystals, without zero-point energy, spin–orbit coupling or a Hubbard U.", "caveats": ["Spin–orbit coupling, which is left out, may narrow this gap. In our tests on 266 insulators with bismuth, pooled over methods from PBE and r²SCAN to hybrids and G₀W₀, it took 0.45 eV off the gap in the median, and up to 1.7."]}, "values": {"volume_Å3_per_atom": 13.69, "density_g_per_cm3": 8.1, "formation_energy_eV_per_atom": -1.707, "band_gap_eV": 2.89, "least_direct_gap_eV": 2.89, "magnetic_order": "none"}, "structure": {"cell": {"a": 11.214, "b": 6.572, "c": 11.142, "beta": 90.38}, "sites": [["Bi", "4e", 0.0005, 0.0713, 0.16], ["Bi", "4e", 0.1554, 0.5553, 0.0188], ["Bi", "4e", 0.3049, 0.0431, 0.993], ["Bi", "4e", 0.4904, 0.0179, 0.3467], ["B", "4e", 0.2496, 0.2341, 0.766], ["B", "4e", 0.2764, 0.7501, 0.2458], ["O", "4e", 0.0024, 0.5944, 0.8889], ["O", "4e", 0.1146, 0.6052, 0.506], ["O", "4e", 0.1633, 0.6775, 0.2212], ["O", "4e", 0.1743, 0.2265, 0.8657], ["O", "4e", 0.2095, 0.1866, 0.1584], ["O", "4e", 0.3127, 0.7033, 0.8614], ["O", "4e", 0.3552, 0.7284, 0.6499], ["O", "4e", 0.3637, 0.1622, 0.783], ["O", "4e", 0.4222, 0.1604, 0.5143]], "relaxed_in": "PBE+D3", "starting_structure": "a measured one from the Crystallography Open Database", "before_relaxation": {"space_group": "P2_1/c", "cell": {"a": 11.107, "b": 6.627, "c": 11.044, "beta": 91.04}, "sites": [["Bi", "4e", 0.0022, 0.0768, 0.1592], ["Bi", "4e", 0.157, 0.5622, 0.0187], ["Bi", "4e", 0.3053, 0.0476, 0.9915], ["Bi", "4e", 0.492, 0.0177, 0.3469], ["B", "4e", 0.2514, 0.2352, 0.7668], ["B", "4e", 0.2712, 0.742, 0.2476], ["O", "4e", 0.0024, 0.6053, 0.8942], ["O", "4e", 0.1194, 0.6055, 0.502], ["O", "4e", 0.16, 0.6795, 0.2197], ["O", "4e", 0.1788, 0.2291, 0.8674], ["O", "4e", 0.2108, 0.1861, 0.1593], ["O", "4e", 0.3112, 0.7092, 0.8597], ["O", "4e", 0.353, 0.7461, 0.6465], ["O", "4e", 0.3642, 0.1565, 0.7818], ["O", "4e", 0.4203, 0.1528, 0.5125]]}}, "measured": ["Measured at an unlisted temperature: a = 11.107 Å, b = 6.627 Å, c = 11.044 Å and β = 91.04° (Hyman and Perloff, Acta Crystallographica B, 1972; COD 2105402). The relaxed volume is 1.0% larger. In the measured cell, the relaxed fractional coordinates put every atom within 0.13 Å of its measured place."], "notes_on_the_results": {"notes": ["Relaxed Bi₄O₃(BO₃)₂: space group P2_1/c, 60 atoms in the primitive cell, 13.69 Å³ per atom, 8.10 g/cm³", "Neighbours: Bi1 has 7 O (5 at 2.26 to 2.46 and 2 at 2.77 to 2.78 Å) [2 more O at 3.24 to 3.28 Å]. Bi2 has 8 O at 2.25 to 3.02 Å [1 more O at 3.31 Å]. Bi3 has 7 O at 2.34 to 2.67 Å. Bi4 has 6 O at 2.17 to 2.63 Å [1 more O at 3.11 Å]. B1 and B2 have 3 O at 1.38 to 1.40 Å. O1 has 4 Bi (3 at 2.25 to 2.28 and 1 at 2.77 Å). O2 has 4 Bi at 2.26 to 2.44 Å. O3 has 1 B at 1.38 Å and 2 Bi at 2.38 and 2.40 Å. O4 has 1 B at 1.40 Å and 3 Bi (1 at 2.36, 1 at 2.76 and 1 at 2.78 Å). O5 has 1 B at 1.38 Å and 3 Bi (1 at 2.34, 1 at 2.46 and 1 at 2.94 Å). O6 and O8 have 1 B at 1.38 Å and 3 Bi at 2.47 to 2.68 Å. O7 has 1 B at 1.40 Å and 4 Bi (2 at 2.40 to 2.56 and 2 at 3.02 to 3.11 Å). O9 has 3 Bi (1 at 2.17, 1 at 2.23 and 1 at 2.36 Å). The shortest Bi–B distance is 2.89 Å and Bi–Bi 3.43 Å.", "Formation energy: −1.707 eV per atom, from rhombohedral Bi (space group R-3m), α-rhombohedral B (space group R-3m) and O₂ molecules.", "Magnetism: no moments survive from a start with parallel spins.", "Band gap (PBE+D3): 2.89 eV, direct, at Γ. Spin–orbit coupling, which is left out, may narrow this gap. In our tests on 266 insulators with bismuth, pooled over methods from PBE and r²SCAN to hybrids and G₀W₀, it took 0.45 eV off the gap in the median, and up to 1.7."]}, "run_times": {"this_calculation": ["The learned potential PET-MAD, first guess at the structure, which DFT may not use (60 atoms): 16 s on 4 vCPUs (AMD EPYC).", "PBE+D3 single point, 2 runs (60 atoms): 14 s (12 k-points, spin-polarised) and 35 s (54 k-points) on 16 vCPUs (AMD EPYC).", "PBE+D3 relaxation (60 atoms, 12 k-points, 8 steps): 31 s on 16 vCPUs (AMD EPYC).", "PBE+D3 single point with band energies, 2 runs (60 atoms, 12 k-points): 11 s (bands at 5 k-points) and 30 s (bands at 45 k-points) on 16 vCPUs (AMD EPYC).", "s-dftd3, D3 dispersion energies at several volumes (60 atoms): 1 s on 4 vCPUs (AMD EPYC).", "Together these used 33 vCPU-minutes."]}}